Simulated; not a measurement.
{"formula": "ZrIr6Zn5", "space_group": "Cmmm", "property": "plasma frequency and Fermi velocity", "method": {"name": "r²SCAN", "program": "The DFT code and BoltzTraP2 26.3.1", "known_error": "In our tests on 28 metals, its plasma frequencies missed the measured ones by 13% in the median and were mostly too high, most of all in the magnets Fe and FeSn, at 1.7 and 2.6 times the measured."}, "notes": ["BoltzTraP2 interpolated the bands from 1368 irreducible k-points. The sums over the Fermi surface are at 300 K, without spin–orbit coupling. The plasma frequency is Drude's, unscreened. All electrons are taken to have one mean free path λ, which isn't calculated. Correlations that make electrons heavier are left out."], "values": {"plasma_frequency_eV": 5.53, "rms_fermi_velocity_1e5_m_per_s": 6.62, "resistivity_times_mean_free_path_1e-16_ohm_m2": 11.2, "lowest_plasma_frequency_eV": 5.14, "highest_plasma_frequency_eV": 6.03, "resistivity_times_mean_free_path_along_best_axis_1e-16_ohm_m2": 9.82, "resistivity_times_mean_free_path_along_worst_axis_1e-16_ohm_m2": 12.5}, "structure": {"cell": {"a": 4.318, "b": 12.888, "c": 6.128}, "sites": [["Zr", "2a", 0, 0, 0], ["Ir", "4l", 0, 0.5, 0.2633], ["Ir", "8n", 0, 0.1721, 0.2556], ["Zn", "2d", 0, 0, 0.5], ["Zn", "4i", 0, 0.3352, 0], ["Zn", "4j", 0, 0.3354, 0.5]], "relaxed_in": "r²SCAN", "starting_structure": "a calculated one from the Alexandria database"}, "ground_state": {"method": "r²SCAN", "program": "dft", "energy_above_hull_meV_per_atom": 71, "magnetic_order": "none"}, "notes_on_the_results": {"notes": ["The plasma frequency is 6.03 eV along a, 5.38 along b and 5.14 along c, with a root mean square of 5.53. On their own k-mesh, these sums have 0.38 states per eV and atom at the Fermi level.", "The resistivity times λ is 9.82 × 10⁻¹⁶ Ω m² along a, 11.6 along b and 12.5 along c, with a harmonic mean of 11.2."]}, "run_times": {"this_property": ["r²SCAN single point with band energies, 8 runs (12 atoms, 270 k-points): from 13 s (bands at 684 k-points) to 48 s (bands at 320 k-points) on 16 vCPUs, summing to 3.7 min.", "BoltzTraP2, band interpolation and Boltzmann transport, 4 runs (12 atoms): from 7 s (6 bands, 88 irreducible k-points) to 20 s (7 bands, 1,368 irreducible k-points) on 4 vCPUs (Intel Xeon), summing to 45 s.", "Together these used 62 vCPU-minutes."]}}